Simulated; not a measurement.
{"formula": "La2YPt2", "space_group": "P4/mbm", "property": "orbital make-up of the electronic states", "method": {"name": "r²SCAN, with Löwdin's projections of the states", "program": "our DFT code", "known_error": "In our tests on 61 crystals, our DFT code and VASP agreed within 0.05 eV on a centre and 1 point on a share nine times in ten, but another choice of orbitals often changes a share by 10 to 60% of itself, and typically moves a centre by 0.1 eV, or by 0.3 for an early metal's d and 0.7 for a metal's p."}, "notes": ["Our DFT code projects the states on free atoms' orbitals, made orthogonal by Löwdin's method, and our own script averages over energy, so counts and shares are approximate.", "A shell's centre is the mean energy of the middle 80% of its filled states, over all its element's atoms, and its marks are the means around their 10% and 90% points. Its count includes its share of the bonds, so a formally empty shell has one too.", "Energies are from the Fermi level, and states are counted down to −12 eV, or −17 for La 5d and Y 4d. A shell may have gaps between its marks, so its centre is a mean and needn't be a level. Weight in a distant band can pull a mark far out, and the centre too.", "Densities of states are of both spins, and are converged to about 5%, except beside narrow peaks and in dips. Those at the Fermi level are averaged over about 0.1 eV, so beside a steep edge they take in its tail.", "The rest of the states lies in shells that aren't named, such as most elements' outer s, or in no orbital, as between the atoms. Most metals' empty p shells aren't projected on, so their neighbours' counts and shares take in part of that weight.", "The d shells of La and Y are wide enough to take in part of the neighbours' states, so their weight in the filled states and at the Fermi level can be too high.", "The f shell of La is empty in the free atom, so its count is mixed in from other states, and its weight in the filled states and at the Fermi level depends much on the projection.", "These states are calculated without spin–orbit coupling, which would split Pt 5d."], "values": {"filled_shells": {"La 5d": {"electrons_per_atom": 2.2, "centre_eV": -2.46, "lower_mark_eV": -4.5, "upper_mark_eV": -0.2}, "La 4f": {"electrons_per_atom": 0.2, "centre_eV": -2.26, "lower_mark_eV": -3.9, "upper_mark_eV": -0.2}, "Y 4d": {"electrons_per_atom": 1.9, "centre_eV": -1.83, "lower_mark_eV": -4.2, "upper_mark_eV": -0.2}, "Pt 5d": {"electrons_per_atom": 9.0, "centre_eV": -3.51, "lower_mark_eV": -4.2, "upper_mark_eV": -2.7}}, "states_at_the_fermi_level_per_eV_per_atom": 1.06, "mean_states_per_eV_per_atom_in_ranges_from_the_fermi_level": {"−1.5 to 0 eV": 0.56, "−0.3 to 0 eV": 0.7, "0 to 0.3 eV": 1.03, "0 to 1.5 eV": 1.2}, "shares_at_the_fermi_level_percent": {"La 5d": 48, "Y 4d": 25, "Pt 5d": 6, "La 4f": 5, "the rest": 15}, "states_at_the_fermi_level_per_eV_per_atom_of_its_element": {"La 5d": 1.28, "La 4f": 0.14, "Y 4d": 1.32, "Pt 5d": 0.17}}, "structure": {"cell": {"a": 7.943, "c": 4.145}, "sites": [["La", "4g", 0.1638, 0.6638, 0], ["Y", "2b", 0, 0, 0.5], ["Pt", "4h", 0.3604, 0.8604, 0.5]], "relaxed_in": "r²SCAN", "starting_structure": "a calculated one from the Open Quantum Materials Database"}, "ground_state": {"method": "r²SCAN", "program": "our DFT code", "energy_above_hull_meV_per_atom": 54, "magnetic_order": "none"}, "notes_on_the_results": {"notes": ["Within 1.5 eV of the Fermi level the density of states, per eV and atom and averaged over about 0.1 eV, is highest (1.72) at +0.80 eV. Within 1.5 eV of the Fermi level it is lowest (0.22) at −0.95 eV."]}, "run_times": {"this_property": ["Our DFT code, r²SCAN single point with density of states (10 atoms, 225 k-points, 1,296-point k-mesh for the density of states): 23 s on 16 vCPUs (AMD EPYC)."]}}